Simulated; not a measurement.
{"formula": "ZnSnN2", "space_group": "Pna2_1", "property": "effective masses", "method": {"name": "r²SCAN without spin–orbit coupling or phonons, as the bare bands' conductivity masses, averaged over each edge's carriers at 300 K", "program": "The DFT code and BoltzTraP2 26.3.1"}, "notes": ["A carrier's mass is the harmonic mean over directions.", "The distance to the next band is the least at one k-point, among the states within 0.1 eV of the edge."], "caution": "Some of these results are doubtful; see the notes after them.", "structure": {"cell": {"a": 5.847, "b": 6.733, "c": 5.474}, "sites": [["Zn", "4a", 0.0827, 0.125, 0], ["Sn", "4a", 0.088, 0.6249, 0.0004], ["N", "4a", 0.08, 0.1243, 0.3749], ["N", "4a", 0.0825, 0.6256, 0.3795]], "relaxed_in": "r²SCAN", "starting_structure": "a calculated one from the Materials Project"}, "values": {"electron_mass_mₑ": 0.083, "electron_masses_by_direction_mₑ": {"along c": 0.08, "along b": 0.084, "along a": 0.086}, "electron_density_of_states_mass_mₑ": 0.076, "effective_density_of_conduction_states_at_300_K_per_cm3": 5.2e+17, "conduction_bottom_at": "Γ", "distance_to_the_next_conduction_band_eV": 2.64, "hole_mass_mₑ": 1.4, "hole_masses_by_direction_mₑ": {"along b": 0.93, "along a": 1.6, "along c": 2.0}, "hole_density_of_states_mass_mₑ": 1.6, "effective_density_of_valence_states_at_300_K_per_cm3": 5.3e+19, "valence_top_at": "Γ", "distance_to_the_next_valence_band_eV": 0.0}, "ground_state": {"method": "r²SCAN", "program": "dft", "energy_above_hull_meV_per_atom": 0, "magnetic_order": "none"}, "notes_on_the_results": {"notes": ["The gap of these bands, 0.53 eV, is well under HSE06's with spin–orbit coupling, 1.34, so a light band's mass is probably too light.", "The remaining notes are on the crystal's structure and ground state.", "At its size, the gap in r²SCAN is typically 20 to 40% too narrow, by our tests, and can be under half the real one."], "on_the_method": {"known_error": "These bands' gap is far from HSE06's, which our tests don't cover, and a light band's mass can then be off by a factor of two or more."}}, "run_times": {"this_property": ["r²SCAN single point with band energies, 6 runs (16 atoms, 120 k-points): from 10 s (bands at 77 k-points) to 26 s (bands at 320 k-points) on 16 vCPUs (AMD EPYC), summing to 2.0 min.", "r²SCAN single point with band energies (16 atoms, 120 k-points, bands at 1 k-point): 23 s on 4 vCPUs (AMD EPYC).", "BoltzTraP2, band interpolation and Boltzmann transport (16 atoms, 5 bands, 413 irreducible k-points): 14 s on 4 vCPUs (AMD EPYC).", "Together these used 34 vCPU-minutes."]}}